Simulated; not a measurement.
{"conductor": "Ni2Si (δ phase)", "space_group": "Pnma (62)", "shape": "a free-standing (010) film", "atoms_in_the_bare_cut's_repeat": "Ni16Si8", "nominal_thickness_nm_at_r²SCAN's_lattice": 0.74, "series": ["The (010) films of Ni2Si (δ phase)", "Conductors' bare films of about 0.7 nm in thickness"], "about": "The ballistic conductance counts the channels that are open along the current, with the atoms at rest. It's the most that this perfect periodic structure could pass, with ideal contacts, and isn't a resistivity: a real line conducts far less once it's longer than a mean free path, and roughness can scatter its surface's states most.", "method": "Plane-wave PAW DFT in VASP, in r²SCAN, PBEsol and RPBE, at 450 eV, with the datasets Si and Ni, about 15 Å of vacuum and no dipole correction. The structure is r²SCAN's, and in PBEsol and RPBE it's scaled evenly to that method's own bulk volume, without being relaxed again. The self-consistent run, which gives the work function, has a Gaussian smearing of 0.06 eV, and k-points that span 60 Å or more. In its fixed potential we took the bands and their slopes at 70 k-points in r²SCAN. Our own script then continued each level linearly across its cell of that mesh, found the chemical potential at 300 K, and averaged the number of open channels over the electrons' energies. The bulk's values are calculated likewise, along the same direction. The nominal thickness is that of a layer that holds the conductor's atoms at the bulk's mean volume for an atom. The excess energy is at 0 K, over as much of the bulk crystal as its atoms make. 1 fΩ m² is 10⁻¹⁵ Ω m², and one quantum is 77.5 µS.", "structure_found_by": "It's a flat cut through the crystal. It keeps r²SCAN's bulk lattice along its plane, in the shortest repeat. PBEsol relaxed all its atoms, both as cut and from a shaken start with no symmetry. The shaken one ended no lower, to within 8 meV, so r²SCAN then relaxed the other. Longer repeats and other packings weren't searched, so it needn't be the lowest form, and a real film might reconstruct or break up. r²SCAN's relaxation has 0.1 eV of smearing, and k-points that span 40 Å or more. With those it also tried a start with parallel moments and one with mixed signs. No moment of 0.1 μB stayed that lowers the cell by 3 meV, so the final runs start with no spin.", "tests": "Our sums gave free electrons' exact conductance within 1% in one, two and three dimensions, but they can miscount at a node or a small gap, usually upwards, unless the mesh there is very fine. Several metals' bulk conductances are within about 1% of those that a second code, our DFT code, gave by another method, and CoSi's and CuAl2's within 3%. A finer mesh moved most tested bulks' by at most about 1%. In seven films, of Cu, Ru, Mo, NiAl, MoP, CoSi and NbAs, a cutoff of 600 eV, 5 Å more vacuum, denser k-points or a finer mesh for the bands moved r²SCAN's conductance by at most 1.1%, its excess energy by 0.4% and its work function by 0.03 eV (0.7%). ", "lab_check": "The conductance hasn't been checked against measurements. The work functions missed our check, on 24 clean faces of ten elements, in films of 1.5 nm or more, against Derry, Kern and Worth's recommended values (as arXiv:1902.07811 quotes them). On average r²SCAN's were 0.28 eV (5.9%) off, PBEsol's 0.20 eV (4.2%) and RPBE's 0.41 eV (8.7%), mostly too low, where our mark was 5%. Their changes between faces were 38 to 43% off, against a mark of 35%, though about 89% had the right sign.", "results": {"r²SCAN": {"ballistic_conductance_along": {"[100]": {"in_quanta_of_2e2_over_h_per_nm_of_width": 5.86, "per_area_of_the_cross_section_per_fOhm_m2": 0.614, "the_bulk's_per_fOhm_m2": 0.68, "over_the_bulk's": 0.903, "quanta_with_the_chemical_potential_shifted_by_eV": {"-0.2": 4.28, "-0.1": 4.49, "+0.1": 6.3, "+0.2": 6.94}}, "[001]": {"in_quanta_of_2e2_over_h_per_nm_of_width": 6.68, "per_area_of_the_cross_section_per_fOhm_m2": 0.699, "the_bulk's_per_fOhm_m2": 0.604, "over_the_bulk's": 1.16, "quanta_with_the_chemical_potential_shifted_by_eV": {"-0.2": 4.69, "-0.1": 4.77, "+0.1": 6.7, "+0.2": 6.79}}}, "density_of_states_at_the_chemical_potential_per_eV_and_atom_of_the_conductor": 0.694, "the_bulk's_density_of_states": 0.499, "work_function_eV": 5.01, "excess_energy_eV_per_atom": 0.393, "excess_energy_per_nominal_surface_J_m2": 2.19}, "PBEsol": {"lengths_scaled_by": 0.9987, "ballistic_conductance_along": {"[100]": {"in_quanta_of_2e2_over_h_per_nm_of_width": 5.78, "per_area_of_the_cross_section_per_fOhm_m2": 0.607, "the_bulk's_per_fOhm_m2": 0.686, "over_the_bulk's": 0.885, "quanta_with_the_chemical_potential_shifted_by_eV": {"-0.2": 4.31, "-0.1": 4.46, "+0.1": 6.26, "+0.2": 7.01}}, "[001]": {"in_quanta_of_2e2_over_h_per_nm_of_width": 6.75, "per_area_of_the_cross_section_per_fOhm_m2": 0.708, "the_bulk's_per_fOhm_m2": 0.612, "over_the_bulk's": 1.16, "quanta_with_the_chemical_potential_shifted_by_eV": {"-0.2": 4.69, "-0.1": 4.77, "+0.1": 6.77, "+0.2": 6.96}}}, "density_of_states_at_the_chemical_potential_per_eV_and_atom_of_the_conductor": 0.714, "the_bulk's_density_of_states": 0.523, "work_function_eV": 5.03, "excess_energy_eV_per_atom": 0.41, "excess_energy_per_nominal_surface_J_m2": 2.28}, "RPBE": {"lengths_scaled_by": 1.0194, "ballistic_conductance_along": {"[100]": {"in_quanta_of_2e2_over_h_per_nm_of_width": 5.92, "per_area_of_the_cross_section_per_fOhm_m2": 0.608, "the_bulk's_per_fOhm_m2": 0.659, "over_the_bulk's": 0.923, "quanta_with_the_chemical_potential_shifted_by_eV": {"-0.2": 3.93, "-0.1": 4.37, "+0.1": 6.45, "+0.2": 6.84}}, "[001]": {"in_quanta_of_2e2_over_h_per_nm_of_width": 6.86, "per_area_of_the_cross_section_per_fOhm_m2": 0.704, "the_bulk's_per_fOhm_m2": 0.589, "over_the_bulk's": 1.2, "quanta_with_the_chemical_potential_shifted_by_eV": {"-0.2": 4.9, "-0.1": 4.64, "+0.1": 6.77, "+0.2": 6.77}}}, "density_of_states_at_the_chemical_potential_per_eV_and_atom_of_the_conductor": 0.783, "the_bulk's_density_of_states": 0.561, "work_function_eV": 4.78, "excess_energy_eV_per_atom": 0.329, "excess_energy_per_nominal_surface_J_m2": 1.76}}, "agreement_on_the_conductance_per_area": {"[100]": {"range_across_methods_as_percent_of_their_mean": 1, "it_is": "below the bulk's in every method"}, "[001]": {"range_across_methods_as_percent_of_their_mean": 1, "it_is": "above the bulk's in every method"}}, "inside_the_film": {"about": "In r²SCAN. The shares of the conductance along [100] weigh each state by its projections on the atoms' spheres, which favour d orbitals.", "layers": 4, "spacings_of_the_top_layers_in_the_bulk_and_here_A": [[1.849, 1.838], [1.849, 1.832], [1.849, 1.838]], "percent_of_the_conductance_by_layer_from_the_top": [["Ni4Si2", 27.4], ["Ni4Si2", 22.6], ["Ni4Si2", 22.6], ["Ni4Si2", 27.4]]}, "structure_in_r²SCAN": {"repeat_A": [[4.9354, 0.0, 0.0], [0.0, 7.0085, 0.0]], "currents'_directions": {"[100]": [1.0, 0.0, 0.0], "[001]": [0.0, -1.0, 0.0]}, "atoms_A": [["Ni", 8.204, 0.72, 7.525], ["Ni", 5.736, 2.784, 7.525], ["Ni", 7.532, 5.169, 7.548], ["Ni", 5.064, 5.344, 7.548], ["Si", 8.287, 3.027, 7.415], ["Si", 5.819, 0.477, 7.415], ["Ni", 6.541, -0.408, 9.371], ["Ni", 4.073, 3.912, 9.371], ["Ni", 7.247, 2.034, 9.402], ["Ni", 4.779, 1.47, 9.402], ["Si", 6.357, 4.247, 9.23], ["Si", 3.889, -0.743, 9.23], ["Ni", 8.265, 0.408, 11.129], ["Ni", 5.798, 3.096, 11.129], ["Ni", 7.56, 4.974, 11.098], ["Ni", 5.092, 5.539, 11.098], ["Si", 8.45, 2.761, 11.27], ["Si", 5.982, 0.743, 11.27], ["Ni", 6.602, -0.72, 12.975], ["Ni", 4.135, 4.225, 12.975], ["Ni", 7.274, 1.839, 12.952], ["Ni", 4.806, 1.665, 12.952], ["Si", 6.519, 3.981, 13.085], ["Si", 4.052, -0.477, 13.085]]}, "run_times": ["r²SCAN relaxation of a bulk crystal, in VASP, 2 runs (12 atoms): 238 to 908 s each on 16 vCPUs (AMD EPYC, Intel Xeon).", "r²SCAN bands of a bulk crystal, in VASP (12 atoms): 1,450 s on 32 vCPUs (AMD EPYC).", "PBEsol relaxation of a bulk crystal, in VASP, 2 runs (12 atoms): 142 to 375 s each on 16 vCPUs (AMD EPYC, Intel Xeon).", "PBEsol bands of a bulk crystal, in VASP (12 atoms): 444 s on 32 vCPUs (AMD EPYC).", "RPBE relaxation of a bulk crystal, in VASP, which ended unfinished (12 atoms): 739 s on 16 vCPUs (Intel Xeon).", "RPBE relaxation of a bulk crystal, in VASP (12 atoms): 558 s on 16 vCPUs (AMD EPYC).", "RPBE bands of a bulk crystal, in VASP (12 atoms): 867 s on 32 vCPUs (AMD EPYC).", "PBEsol relaxation of a film, in VASP, 2 runs (24 atoms): 748 to 930 s each on 32 vCPUs (AMD EPYC, Intel Xeon).", "r²SCAN relaxation of a film, in VASP (24 atoms): 1,432 s on 32 vCPUs (AMD EPYC).", "r²SCAN single point of a film, in VASP, 2 runs (24 atoms): 1,009 to 1,369 s each on 32 vCPUs (AMD EPYC, Intel Xeon).", "r²SCAN bands of a film, in VASP (24 atoms): 2,656 s on 32 vCPUs (Intel Xeon).", "r²SCAN single point of a bulk crystal, in VASP (12 atoms): 1,104 s on 16 vCPUs (AMD EPYC).", "PBEsol bands of a film, in VASP (24 atoms): 624 s on 32 vCPUs (AMD EPYC).", "PBEsol single point of a bulk crystal, in VASP (12 atoms): 334 s on 16 vCPUs (AMD EPYC).", "RPBE bands of a film, in VASP (24 atoms): 870 s on 32 vCPUs (AMD EPYC).", "RPBE single point of a bulk crystal, in VASP (12 atoms): 287 s on 16 vCPUs (AMD EPYC)."]}